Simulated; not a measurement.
{"subject": "A step of wet etching: the Si–N bond of SiF₃–NHSiH₃, attacked in water by H₃PO₄, with 3 further water molecules", "context": "The cluster is a free molecule that stands for one site of silicon nitride, with no lattice to hold it. The etchant is met in hot phosphoric acid. Clusters and etchants are crossed systematically, so this needn't be a workable etch, and one step's rate isn't a film's etch rate.", "cluster_smiles": "F[Si:1](F)(F)[NH:2][SiH3]", "etchant_smiles": "[OH:3]P(O)(O)=O", "numbered_atoms": "1 is the centre, 2 leaves it, and 3 or an atom like it attacks. Protons on N, O, S and halogens are free to move, so the names are of the starting forms.", "total_charge": 0, "method": {"search": "A learned potential (OrbMol-v2), with a correction for the solvent that we fitted to DFT, searched at random for the complexes, intermediates and saddles, with protons passing directly or by way of the other molecules. It kept only paths on which the named etchant breaks the named bond, though a water may bind the centre too, and which leave the cluster's other bonds whole. So an attack by another of the molecules, on another bond or on a capping group may be faster. Most of that search ran on a quicker network that we taught to copy the potential, which then refined the lowest. All structures are closed shells, so no path by way of radicals, or of the solid's own electrons and holes, was searched.", "structures_and_vibrations": "B3LYP-D4 in PySCF, in a C-PCM continuum of water with SMD's radii (but at least 2 Å for metals), then converged the lowest candidates, followed each saddle downhill to both its ends by relaxations in short steps, and gave the vibrations, by differences of its forces. Its basis is def2-SVP on H to F, and def2-TZVP on heavier atoms without the main groups' f functions, with diffuse functions on N, chalcogens and halogens. Every structure, vibration and energy here is from DFT or beyond. ", "energies": "Final energies are single points by PySCF, in the def2-TZVPD basis with density fitting, in SMD's continuum of water at 25 °C, with SMD18's radii for Br and I and at least 2 Å for each metal. Elements past Kr have def2's scalar-relativistic core potentials, and there is no other relativity, no spin–orbit coupling and no counterpoise correction. The second continuum is C-PCM, with 1.2 times the van der Waals radii (1.32 Å for H, and at least 2.4 Å for metals) and no surface tensions. The values in a vacuum are on the same structures. There most ions with two or more negative charges don't bind their last electrons, which only the basis holds in. CCSD(T) is a composite estimate of its basis limit in a vacuum, with ωB97M-V's solvation energy added: Hartree–Fock in quadruple zeta, MP2's correlation extrapolated from triple and quadruple zeta (both by PySCF), and Psi4's DLPNO-CCSD(T) less its local MP2 in triple zeta, with its normal cut-offs, but for a tight one on pairs and looser ones on triples. The bases are jun-cc-pV(n+d)Z for H, B to F and Al to Cl, cc-pwCVnZ for the d block, and aug-cc-pwCVnZ less its highest diffuse shell for the heavier p block, with core potentials from Cu on. The d block's outer cores and the heavier p block's d shells are correlated, and other cores are frozen. On 14 small reactions of ours, the local approximation was 0.014 eV (0.6% of their mean size) from canonical CCSD(T) on average, and at most 0.04 eV (3%), and bound every complex a little too weakly.", "charges_and_bond_orders": "Charges, Wiberg's bond orders (both in intrinsic atomic orbitals) and frontier levels are ωB97M-V's in SMD. Atoms are numbered by their lines in that point's own structure, and angles are in degrees.", "free_energies": "A free energy adds to each method's energy the zero-point and thermal terms of a rigid rotor and harmonic oscillator, with Grimme's free-rotor entropy for soft modes, at 1 mol/L. Each state is the lowest arrangement that was found for it, with no symmetry number or entropy of conformers, so values are for one bond. Changes of conformer and of hydrogen bonds, the moves of protons away from an intermediate's centre or within the reactants' and products' complexes, and a metal's uptake of water are all taken to be fast.", "barriers_and_rates": "The barrier is the largest rise in free energy along the path, from the separate reactants, their complex, or any intermediate that is reached before that rise's top. B3LYP-D4, with estimated thermal terms, judges which minima off the path are so reached. But where such a minimum seemed deep enough to raise the barrier, and its way in lay within about 30 kJ/mol of that top, ωB97M-V at 25 °C settles it for all methods. Every method's barrier is along the path that is lowest by ωB97M-V, which needn't be its own lowest. Rates are Eyring's, with no tunnelling or recrossing. The continuum is that of pure water at 25 °C at every temperature, which is a rough stand-in for a hot or concentrated bath, and its own entropy is counted in the energy. Bringing molecules together costs a gas's entropy here, so a barrier from the separate reactants probably grows too fast with temperature, by roughly 15 kJ/mol in 100 K, and these rates give no reliable activation energy."}, "known_errors": "These calculations missed their check against measurements, in every method. On 31 measured rates of molecules in water, ωB97M-V's barriers are 13 kJ/mol (17%) off on average, which is over a hundredfold in rate. It orders 49 of 53 clearly different pairs of molecules' rates rightly, but its differences are about as far off as the measured ones are large. Against 19 etch rates of Si, Ge and their compounds, each taken as one site's barrier, it's 27 kJ/mol (30%) off, and orders only 16 of 21 clear pairs rightly, so it doesn't predict selectivities. Its 22 activation energies are 30 kJ/mol (51%) too low on average. No molecule tested an oxidation, fluoride's attack on Si, or any bond of Si or Ge but Si–O, and nothing tested HfO₂, ZrO₂, a low-k film or any III–V compound but AlN. For Si–N bonds, ωB97M-V's barriers are 38 kJ/mol (40%) too low on average against six etch rates of silicon nitride, and they wrongly make it faster than silica in dilute HF. In our own tests, three new searches in place of the one, with an earlier and less thorough way of following them up, moved 102 barriers by 4 kJ/mol (6%) on average, 13 of them by over 10, and by at most 26. Converging and vibrating the structures again in a triple-zeta basis on every atom moved 21 smaller cases' barriers by 1.2 kJ/mol (1.4%) on average, and by at most 4. The forces leave out the grid's response. Adding it, on a finer grid, moved 34 structures' free energies by 0.3 kJ/mol on average (0.4% of a typical barrier), and by at most 3.", "separate_reactants": {"about": "The zero of every level is the cluster alone at 1 mol/L, and the etchant together with its waters at 1 mol/L, each in the continuum.", "cluster": {"centre": "Si2", "centre's_charge": 2.09, "centre's_neighbours": [{"atoms": "Si2–N5", "group": "NH(Si), which leaves", "length_ang": 1.665, "bond_order": 0.86, "charge": -1.22, "hydrogen_bonds_accepted": 0}, {"atoms": "Si2–F1", "group": "F", "length_ang": 1.595, "bond_order": 0.65, "charge": -0.57, "hydrogen_bonds_accepted": 0, "angle_from_the_leaving_atom": 115}, {"atoms": "Si2–F3", "group": "F", "length_ang": 1.59, "bond_order": 0.65, "charge": -0.57, "hydrogen_bonds_accepted": 0, "angle_from_the_leaving_atom": 111}, {"atoms": "Si2–F4", "group": "F", "length_ang": 1.592, "bond_order": 0.65, "charge": -0.57, "hydrogen_bonds_accepted": 0, "angle_from_the_leaving_atom": 113}], "highest_filled_eV": -10.574, "lowest_empty_eV": 0.729, "imaginary_modes_counted_as_real_per_cm": ["52i"]}, "etchant_with_its_waters": {"molecules": "H₃PO₄ + 3 H₂O", "highest_filled_eV": -11.023, "imaginary_modes_counted_as_real_per_cm": ["14i"]}}, "mechanism": "associative: the centre takes a new group, and the bond breaks afterwards", "lowest_path_found": [{"point": "the reactants' complex", "molecules": "Si₂H₄NF₃ + H₃PO₄ + 3 H₂O", "free_energy_at_25_C_kJ_per_mol": {"ωB97M-V": 26.3, "PBE0-D3(BJ)": 21.9, "r²SCAN-D4": 19.0, "LC-ωPBE-D3(BJ)": 25.6, "CCSD(T)": 32.8, "ωB97M-V in C-PCM": 26.6}, "energy_without_thermal_terms_by_ωB97M-V_kJ_per_mol": -34.1, "centre": "Si2", "centre's_charge": 2.07, "centre's_neighbours": [{"atoms": "Si2–N5", "group": "NH(Si), which leaves", "length_ang": 1.66, "bond_order": 0.87, "charge": -1.22, "hydrogen_bonds_accepted": 0}, {"atoms": "Si2–F1", "group": "F", "length_ang": 1.596, "bond_order": 0.65, "charge": -0.57, "hydrogen_bonds_accepted": 0, "angle_from_the_leaving_atom": 116}, {"atoms": "Si2–F3", "group": "F", "length_ang": 1.596, "bond_order": 0.65, "charge": -0.57, "hydrogen_bonds_accepted": 0, "angle_from_the_leaving_atom": 112}, {"atoms": "Si2–F4", "group": "F", "length_ang": 1.593, "bond_order": 0.65, "charge": -0.57, "hydrogen_bonds_accepted": 0, "angle_from_the_leaving_atom": 112}]}, {"point": "saddle 1", "what": "Between the two ends of its descents, Si2–O11 forms.", "unstable_mode_per_cm": "109i", "that_mode_mostly_changes": ["Si2–O11"], "free_energy_at_25_C_kJ_per_mol": {"ωB97M-V": 29.7, "PBE0-D3(BJ)": 31.4, "r²SCAN-D4": 25.7, "LC-ωPBE-D3(BJ)": 32.9, "CCSD(T)": 39.4, "ωB97M-V in C-PCM": 34.5}, "energy_without_thermal_terms_by_ωB97M-V_kJ_per_mol": -37.4, "centre": "Si2", "centre's_charge": 2.01, "centre's_neighbours": [{"atoms": "Si2–N5", "group": "NH(Si), which leaves", "length_ang": 1.679, "bond_order": 0.85, "charge": -1.2, "hydrogen_bonds_accepted": 0}, {"atoms": "Si2–F1", "group": "F", "length_ang": 1.601, "bond_order": 0.64, "charge": -0.57, "hydrogen_bonds_accepted": 0, "angle_from_the_leaving_atom": 122}, {"atoms": "Si2–F3", "group": "F", "length_ang": 1.629, "bond_order": 0.59, "charge": -0.6, "hydrogen_bonds_accepted": 0, "angle_from_the_leaving_atom": 100}, {"atoms": "Si2–F4", "group": "F", "length_ang": 1.611, "bond_order": 0.62, "charge": -0.57, "hydrogen_bonds_accepted": 1, "angle_from_the_leaving_atom": 121}, {"atoms": "Si2–O11", "group": "O(P)", "length_ang": 2.338, "bond_order": 0.2, "charge": -1.0, "hydrogen_bonds_accepted": 1, "angle_from_the_leaving_atom": 83}]}, {"point": "intermediate 1", "what": "an adduct", "molecules": "Si₂H₇PNO₄F₃ + 3 H₂O", "free_energy_at_25_C_kJ_per_mol": {"ωB97M-V": 11.0, "PBE0-D3(BJ)": 9.7, "r²SCAN-D4": 4.6, "LC-ωPBE-D3(BJ)": 7.7, "CCSD(T)": 22.3, "ωB97M-V in C-PCM": 14.7}, "energy_without_thermal_terms_by_ωB97M-V_kJ_per_mol": -51.6, "centre": "Si2", "centre's_charge": 1.97, "centre's_neighbours": [{"atoms": "Si2–N5", "group": "NH(Si), which leaves", "length_ang": 1.704, "bond_order": 0.8, "charge": -1.19, "hydrogen_bonds_accepted": 0}, {"atoms": "Si2–F1", "group": "F", "length_ang": 1.631, "bond_order": 0.6, "charge": -0.6, "hydrogen_bonds_accepted": 0, "angle_from_the_leaving_atom": 124}, {"atoms": "Si2–F3", "group": "F", "length_ang": 1.689, "bond_order": 0.52, "charge": -0.63, "hydrogen_bonds_accepted": 0, "angle_from_the_leaving_atom": 92}, {"atoms": "Si2–F4", "group": "F", "length_ang": 1.646, "bond_order": 0.58, "charge": -0.59, "hydrogen_bonds_accepted": 0, "angle_from_the_leaving_atom": 123}, {"atoms": "Si2–O11", "group": "O(P)", "length_ang": 1.842, "bond_order": 0.45, "charge": -0.97, "hydrogen_bonds_accepted": 0, "angle_from_the_leaving_atom": 91}]}, {"point": "saddle 2", "what": "Between the two ends of its descents, H15 moves from O13 to N5.", "unstable_mode_per_cm": "752i", "that_mode_mostly_changes": ["N5–H15", "O13–H15"], "free_energy_at_25_C_kJ_per_mol": {"ωB97M-V": 23.0, "PBE0-D3(BJ)": 16.0, "r²SCAN-D4": 9.5, "LC-ωPBE-D3(BJ)": 16.2, "CCSD(T)": 36.1, "ωB97M-V in C-PCM": 28.4}, "energy_without_thermal_terms_by_ωB97M-V_kJ_per_mol": -39.8, "centre": "Si2", "centre's_charge": 1.99, "centre's_neighbours": [{"atoms": "Si2–N5", "group": "NH(Si), which leaves", "length_ang": 1.786, "bond_order": 0.64, "charge": -1.1, "hydrogen_bonds_accepted": 1}, {"atoms": "Si2–F1", "group": "F", "length_ang": 1.688, "bond_order": 0.52, "charge": -0.64, "hydrogen_bonds_accepted": 0, "angle_from_the_leaving_atom": 90}, {"atoms": "Si2–F3", "group": "F", "length_ang": 1.692, "bond_order": 0.5, "charge": -0.63, "hydrogen_bonds_accepted": 0, "angle_from_the_leaving_atom": 90}, {"atoms": "Si2–F4", "group": "F", "length_ang": 1.633, "bond_order": 0.62, "charge": -0.59, "hydrogen_bonds_accepted": 0, "angle_from_the_leaving_atom": 124}, {"atoms": "Si2–O10", "group": "O(P)", "length_ang": 1.687, "bond_order": 0.62, "charge": -0.97, "hydrogen_bonds_accepted": 0, "angle_from_the_leaving_atom": 118}], "other_changing_bonds": [{"atoms": "N5–H15", "length_ang": 1.379, "bond_order": 0.35}, {"atoms": "O13–H15", "length_ang": 1.162, "bond_order": 0.48}]}, {"point": "intermediate 2", "what": "an adduct", "molecules": "Si₂H₇PNO₄F₃ + 3 H₂O", "free_energy_at_25_C_kJ_per_mol": {"ωB97M-V": -12.1, "PBE0-D3(BJ)": -13.7, "r²SCAN-D4": -18.4, "LC-ωPBE-D3(BJ)": -16.9, "CCSD(T)": -4.2, "ωB97M-V in C-PCM": -13.4}, "energy_without_thermal_terms_by_ωB97M-V_kJ_per_mol": -84.0, "centre": "Si2", "centre's_charge": 2.02, "centre's_neighbours": [{"atoms": "Si2–N5", "group": "NH₂(Si), which leaves", "length_ang": 1.947, "bond_order": 0.46, "charge": -0.94, "hydrogen_bonds_accepted": 0}, {"atoms": "Si2–F1", "group": "F", "length_ang": 1.621, "bond_order": 0.61, "charge": -0.59, "hydrogen_bonds_accepted": 0, "angle_from_the_leaving_atom": 87}, {"atoms": "Si2–F3", "group": "F", "length_ang": 1.626, "bond_order": 0.6, "charge": -0.58, "hydrogen_bonds_accepted": 0, "angle_from_the_leaving_atom": 87}, {"atoms": "Si2–F4", "group": "F", "length_ang": 1.675, "bond_order": 0.54, "charge": -0.59, "hydrogen_bonds_accepted": 1, "angle_from_the_leaving_atom": 176}, {"atoms": "Si2–O10", "group": "O(P)", "length_ang": 1.648, "bond_order": 0.67, "charge": -0.98, "hydrogen_bonds_accepted": 0, "angle_from_the_leaving_atom": 92}]}, {"point": "saddle 3", "what": "Between the two ends of its descents, Si2–O13 forms.", "unstable_mode_per_cm": "73i", "that_mode_mostly_changes": ["Si2–O13"], "free_energy_at_25_C_kJ_per_mol": {"ωB97M-V": 6.9, "PBE0-D3(BJ)": 11.2, "r²SCAN-D4": 5.3, "LC-ωPBE-D3(BJ)": 4.6, "CCSD(T)": 16.8, "ωB97M-V in C-PCM": 6.4}, "energy_without_thermal_terms_by_ωB97M-V_kJ_per_mol": -61.3, "centre": "Si2", "centre's_charge": 2.0, "centre's_neighbours": [{"atoms": "Si2–N5", "group": "NH₂(Si), which leaves", "length_ang": 1.912, "bond_order": 0.48, "charge": -0.94, "hydrogen_bonds_accepted": 0}, {"atoms": "Si2–F1", "group": "F", "length_ang": 1.629, "bond_order": 0.61, "charge": -0.59, "hydrogen_bonds_accepted": 0, "angle_from_the_leaving_atom": 87}, {"atoms": "Si2–F3", "group": "F", "length_ang": 1.668, "bond_order": 0.56, "charge": -0.6, "hydrogen_bonds_accepted": 0, "angle_from_the_leaving_atom": 171}, {"atoms": "Si2–F4", "group": "F", "length_ang": 1.625, "bond_order": 0.59, "charge": -0.58, "hydrogen_bonds_accepted": 1, "angle_from_the_leaving_atom": 93}, {"atoms": "Si2–O9", "group": "O(P)", "length_ang": 1.68, "bond_order": 0.62, "charge": -0.97, "hydrogen_bonds_accepted": 0, "angle_from_the_leaving_atom": 86}, {"atoms": "Si2–O13", "group": "OH₂", "length_ang": 3.051, "bond_order": 0.04, "charge": -0.81, "hydrogen_bonds_accepted": 1, "angle_from_the_leaving_atom": 70}]}, {"point": "intermediate 3", "what": "an adduct", "molecules": "Si₂H₉PNO₅F₃ + 2 H₂O", "free_energy_at_25_C_kJ_per_mol": {"ωB97M-V": -35.3, "PBE0-D3(BJ)": -30.2, "r²SCAN-D4": -38.3, "LC-ωPBE-D3(BJ)": -40.9, "CCSD(T)": -20.7, "ωB97M-V in C-PCM": -32.8}, "energy_without_thermal_terms_by_ωB97M-V_kJ_per_mol": -118.0, "centre": "Si2", "centre's_charge": 1.94, "centre's_neighbours": [{"atoms": "Si2–N5", "group": "NH₂(Si), which leaves", "length_ang": 1.935, "bond_order": 0.46, "charge": -0.94, "hydrogen_bonds_accepted": 0}, {"atoms": "Si2–F1", "group": "F", "length_ang": 1.669, "bond_order": 0.54, "charge": -0.63, "hydrogen_bonds_accepted": 0, "angle_from_the_leaving_atom": 89}, {"atoms": "Si2–F3", "group": "F", "length_ang": 1.692, "bond_order": 0.52, "charge": -0.6, "hydrogen_bonds_accepted": 1, "angle_from_the_leaving_atom": 178}, {"atoms": "Si2–F4", "group": "F", "length_ang": 1.688, "bond_order": 0.52, "charge": -0.6, "hydrogen_bonds_accepted": 1, "angle_from_the_leaving_atom": 89}, {"atoms": "Si2–O9", "group": "O(P)", "length_ang": 1.752, "bond_order": 0.51, "charge": -0.98, "hydrogen_bonds_accepted": 0, "angle_from_the_leaving_atom": 88}, {"atoms": "Si2–O13", "group": "OH₂", "length_ang": 1.849, "bond_order": 0.43, "charge": -0.7, "hydrogen_bonds_accepted": 0, "angle_from_the_leaving_atom": 87}]}, {"point": "saddle 4", "what": "Between the two ends of its descents, Si2–N5 breaks, H21 moves from O10 to N5, H23 moves from O12 to O11 and H25 moves from O13 to O12.", "unstable_mode_per_cm": "42i", "that_mode_mostly_changes": ["Si2–N5"], "free_energy_at_25_C_kJ_per_mol": {"ωB97M-V": 8.6, "PBE0-D3(BJ)": 11.8, "r²SCAN-D4": 0.5, "LC-ωPBE-D3(BJ)": 6.3, "CCSD(T)": 22.7, "ωB97M-V in C-PCM": 11.2}, "energy_without_thermal_terms_by_ωB97M-V_kJ_per_mol": -48.3, "centre": "Si2", "centre's_charge": 2.02, "centre's_neighbours": [{"atoms": "Si2–N5", "group": "NH₂(Si), which leaves", "length_ang": 3.396, "bond_order": 0, "charge": -1.03, "hydrogen_bonds_accepted": 0}, {"atoms": "Si2–F1", "group": "F", "length_ang": 1.678, "bond_order": 0.55, "charge": -0.63, "hydrogen_bonds_accepted": 0, "angle_from_the_leaving_atom": 93}, {"atoms": "Si2–F3", "group": "F", "length_ang": 1.623, "bond_order": 0.6, "charge": -0.6, "hydrogen_bonds_accepted": 0, "angle_from_the_leaving_atom": 173}, {"atoms": "Si2–F4", "group": "F", "length_ang": 1.649, "bond_order": 0.57, "charge": -0.58, "hydrogen_bonds_accepted": 1, "angle_from_the_leaving_atom": 66}, {"atoms": "Si2–O7", "group": "O(P)", "length_ang": 1.764, "bond_order": 0.52, "charge": -0.98, "hydrogen_bonds_accepted": 0, "angle_from_the_leaving_atom": 83}, {"atoms": "Si2–O13", "group": "OH", "length_ang": 1.682, "bond_order": 0.67, "charge": -0.84, "hydrogen_bonds_accepted": 1, "angle_from_the_leaving_atom": 68}], "other_changing_bonds": [{"atoms": "O11–H23", "length_ang": 1.435, "bond_order": 0.24}, {"atoms": "O12–H23", "length_ang": 1.06, "bond_order": 0.59}, {"atoms": "O12–H25", "length_ang": 1.034, "bond_order": 0.64}, {"atoms": "O13–H25", "length_ang": 1.515, "bond_order": 0.18}], "other_imaginary_modes_counted_as_real_per_cm": ["17i"]}, {"point": "the products' complex", "molecules": "SiH₃PO₅F₃⁻ + SiH₆N⁺ + 2 H₂O", "free_energy_at_25_C_kJ_per_mol": {"ωB97M-V": -44.5, "PBE0-D3(BJ)": -43.9, "r²SCAN-D4": -50.1, "LC-ωPBE-D3(BJ)": -47.2, "CCSD(T)": -36.3, "ωB97M-V in C-PCM": -47.6}, "energy_without_thermal_terms_by_ωB97M-V_kJ_per_mol": -116.5, "centre": "Si2", "centre's_charge": 2.01, "centre's_neighbours": [{"atoms": "Si2–N5", "group": "NH₃(Si), which leaves", "length_ang": 4.662, "bond_order": 0, "charge": -0.8, "hydrogen_bonds_accepted": 0}, {"atoms": "Si2–F1", "group": "F", "length_ang": 1.702, "bond_order": 0.5, "charge": -0.61, "hydrogen_bonds_accepted": 1}, {"atoms": "Si2–F3", "group": "F", "length_ang": 1.706, "bond_order": 0.49, "charge": -0.62, "hydrogen_bonds_accepted": 1}, {"atoms": "Si2–F4", "group": "F", "length_ang": 1.628, "bond_order": 0.61, "charge": -0.59, "hydrogen_bonds_accepted": 0}, {"atoms": "Si2–O9", "group": "O(P)", "length_ang": 1.689, "bond_order": 0.61, "charge": -0.98, "hydrogen_bonds_accepted": 0}, {"atoms": "Si2–O13", "group": "OH", "length_ang": 1.662, "bond_order": 0.71, "charge": -0.89, "hydrogen_bonds_accepted": 1}]}], "barrier": {"at_25_C_kJ_per_mol": {"ωB97M-V": 43.8, "PBE0-D3(BJ)": 42.0, "r²SCAN-D4": 38.8, "LC-ωPBE-D3(BJ)": 47.2, "CCSD(T)": 43.4, "ωB97M-V in C-PCM": 44.0}, "range_over_the_methods_kJ_per_mol": 8.4, "that_range_as_percent_of_ωB97M-V's_barrier": 19, "by_ωB97M-V_it_runs": "from intermediate 3 to saddle 4", "its_parts_by_ωB97M-V_kJ_per_mol": {"energy_in_a_vacuum": 60.3, "the_continuum": 9.4, "zero_point_energy": -16.2, "thermal_enthalpy": 4.8, "minus_T_times_entropy": -14.4}, "the_same_rise_by_the_structures'_B3LYP-D4_kJ_per_mol": 45.7}, "rates": [{"celsius": 25, "barrier_by_ωB97M-V_kJ_per_mol": 43.8, "log10_of_the_rate_per_second_with_1_mol_per_L_of_etchant": {"ωB97M-V": 5.1, "PBE0-D3(BJ)": 5.4, "r²SCAN-D4": 6.0, "LC-ωPBE-D3(BJ)": 4.5, "CCSD(T)": 5.2, "ωB97M-V in C-PCM": 5.1}}, {"celsius": 80, "barrier_by_ωB97M-V_kJ_per_mol": 42.1, "log10_of_the_rate_per_second_with_1_mol_per_L_of_etchant": {"ωB97M-V": 6.6, "PBE0-D3(BJ)": 6.6, "r²SCAN-D4": 7.4, "LC-ωPBE-D3(BJ)": 6.1, "CCSD(T)": 5.4, "ωB97M-V in C-PCM": 6.1}}, {"celsius": 160, "barrier_by_ωB97M-V_kJ_per_mol": 57.3, "log10_of_the_rate_per_second_with_1_mol_per_L_of_etchant": {"ωB97M-V": 6.1, "PBE0-D3(BJ)": 5.8, "r²SCAN-D4": 6.5, "LC-ωPBE-D3(BJ)": 5.7, "CCSD(T)": 4.9, "ωB97M-V in C-PCM": 5.5}}], "another_path": {"mechanism": "associative: the centre takes a new group, and the bond breaks afterwards", "points": ["the reactants' complex", "saddle 1", "intermediate 1", "saddle 2", "intermediate 2", {"point": "held point 1", "what": "No lower saddle was found for this part, in which Si2–N5 breaks. In its place this is the structure relaxed with Si2–N5 held apart, from which DFT falls to the bonded side when it's let go.", "force_left_on_that_bond_eV_per_ang": 0.12, "free_energy_at_25_C_kJ_per_mol": {"ωB97M-V": 13.6, "PBE0-D3(BJ)": 12.0, "r²SCAN-D4": 5.4, "LC-ωPBE-D3(BJ)": 14.7, "CCSD(T)": 18.1, "ωB97M-V in C-PCM": 10.7}, "energy_without_thermal_terms_by_ωB97M-V_kJ_per_mol": -34.5, "centre": "Si2", "centre's_charge": 2.14, "centre's_neighbours": [{"atoms": "Si2–N5", "group": "NH₂(Si), which leaves", "length_ang": 3.416, "bond_order": 0.03, "charge": -1.04, "hydrogen_bonds_accepted": 0}, {"atoms": "Si2–F1", "group": "F", "length_ang": 1.577, "bond_order": 0.67, "charge": -0.56, "hydrogen_bonds_accepted": 0, "angle_from_the_leaving_atom": 74}, {"atoms": "Si2–F3", "group": "F", "length_ang": 1.585, "bond_order": 0.67, "charge": -0.56, "hydrogen_bonds_accepted": 0, "angle_from_the_leaving_atom": 176}, {"atoms": "Si2–F4", "group": "F", "length_ang": 1.578, "bond_order": 0.67, "charge": -0.56, "hydrogen_bonds_accepted": 0, "angle_from_the_leaving_atom": 70}, {"atoms": "Si2–O10", "group": "O(P)", "length_ang": 1.6, "bond_order": 0.75, "charge": -0.98, "hydrogen_bonds_accepted": 0, "angle_from_the_leaving_atom": 73}]}, "the products' complex"], "barrier_at_25_C_kJ_per_mol": {"ωB97M-V": 48.8, "PBE0-D3(BJ)": 42.2, "r²SCAN-D4": 43.7, "LC-ωPBE-D3(BJ)": 55.6, "CCSD(T)": 39.4, "ωB97M-V in C-PCM": 43.5}}, "other_minima": [{"point": "intermediate 4", "what": "an adduct", "molecules": "Si₂H₉PNO₅F₃ + 2 H₂O", "free_energy_at_25_C_kJ_per_mol": {"ωB97M-V": -21.7, "PBE0-D3(BJ)": -18.5, "r²SCAN-D4": -28.3, "LC-ωPBE-D3(BJ)": -27.9, "CCSD(T)": -3.8, "ωB97M-V in C-PCM": -25.8}, "energy_without_thermal_terms_by_ωB97M-V_kJ_per_mol": -100.6, "centre": "Si2", "centre's_charge": 1.93, "centre's_neighbours": [{"atoms": "Si2–N5", "group": "NH₂(Si), which leaves", "length_ang": 1.956, "bond_order": 0.43, "charge": -0.94, "hydrogen_bonds_accepted": 0}, {"atoms": "Si2–F1", "group": "F", "length_ang": 1.678, "bond_order": 0.53, "charge": -0.63, "hydrogen_bonds_accepted": 0, "angle_from_the_leaving_atom": 89}, {"atoms": "Si2–F3", "group": "F", "length_ang": 1.717, "bond_order": 0.49, "charge": -0.6, "hydrogen_bonds_accepted": 1, "angle_from_the_leaving_atom": 176}, {"atoms": "Si2–F4", "group": "F", "length_ang": 1.716, "bond_order": 0.49, "charge": -0.61, "hydrogen_bonds_accepted": 1, "angle_from_the_leaving_atom": 87}, {"atoms": "Si2–O9", "group": "O(P)", "length_ang": 1.803, "bond_order": 0.45, "charge": -0.96, "hydrogen_bonds_accepted": 0, "angle_from_the_leaving_atom": 87}, {"atoms": "Si2–O13", "group": "OH", "length_ang": 1.731, "bond_order": 0.59, "charge": -0.9, "hydrogen_bonds_accepted": 1, "angle_from_the_leaving_atom": 90}]}], "ways_into_side_wells": [{"from": "intermediate 3", "to": "intermediate 4", "point": "saddle 5", "what": "Between the two ends of its descents, H24 moves from O13 to O14 and H27 moves from O14 to O11.", "unstable_mode_per_cm": "234i", "that_mode_mostly_changes": ["O13–H24"], "free_energy_at_25_C_kJ_per_mol": {"ωB97M-V": -9.9, "PBE0-D3(BJ)": -2.2, "r²SCAN-D4": -13.8, "LC-ωPBE-D3(BJ)": -12.9, "CCSD(T)": 7.6, "ωB97M-V in C-PCM": -11.0}, "energy_without_thermal_terms_by_ωB97M-V_kJ_per_mol": -87.6, "centre": "Si2", "centre's_charge": 1.92, "centre's_neighbours": [{"atoms": "Si2–N5", "group": "NH₂(Si), which leaves", "length_ang": 1.961, "bond_order": 0.43, "charge": -0.94, "hydrogen_bonds_accepted": 0}, {"atoms": "Si2–F1", "group": "F", "length_ang": 1.689, "bond_order": 0.52, "charge": -0.64, "hydrogen_bonds_accepted": 0, "angle_from_the_leaving_atom": 90}, {"atoms": "Si2–F3", "group": "F", "length_ang": 1.693, "bond_order": 0.52, "charge": -0.62, "hydrogen_bonds_accepted": 1, "angle_from_the_leaving_atom": 174}, {"atoms": "Si2–F4", "group": "F", "length_ang": 1.722, "bond_order": 0.49, "charge": -0.61, "hydrogen_bonds_accepted": 1, "angle_from_the_leaving_atom": 86}, {"atoms": "Si2–O9", "group": "O(P)", "length_ang": 1.823, "bond_order": 0.45, "charge": -0.96, "hydrogen_bonds_accepted": 0, "angle_from_the_leaving_atom": 85}, {"atoms": "Si2–O13", "group": "OH", "length_ang": 1.723, "bond_order": 0.6, "charge": -0.93, "hydrogen_bonds_accepted": 0, "angle_from_the_leaving_atom": 91}], "other_changing_bonds": [{"atoms": "O11–H27", "length_ang": 1.042, "bond_order": 0.62}, {"atoms": "O13–H24", "length_ang": 2.29, "bond_order": 0}, {"atoms": "O14–H27", "length_ang": 1.489, "bond_order": 0.2}]}], "net_reaction": {"about": "That bond's reaction with the neutral reagent, between separate molecules in the continuum with no explicit water, each at 1 mol/L but for water, which is pure. Against eight measured equilibria, ωB97M-V's net reactions are 28 kJ/mol (109%) too favourable for the four in which HF replaces a borate's OH, and 6 (47%) off on average for the rest.", "smiles": "F[Si](F)(F)N[SiH3] + O=P(O)(O)O >> N[SiH3] + O=P(O)(O)O[Si](F)(F)F", "free_energy_at_25_C_kJ_per_mol": {"ωB97M-V": -6.0, "PBE0-D3(BJ)": -4.5, "r²SCAN-D4": -9.4, "LC-ωPBE-D3(BJ)": -3.5, "CCSD(T)": -8.1, "ωB97M-V in C-PCM": -10.7}, "energy_without_thermal_terms_by_ωB97M-V_kJ_per_mol": -6.4}, "other_saddles_or_held_points": {"about": "These are the structures' own B3LYP-D4 energies, with no thermal terms, above the reactants' complex. None is on the paths above.", "list": [{"between": ["the products' complex", "intermediate 4"], "is_a_saddle": true, "energy_kJ_per_mol": -2.7, "changing_bonds_ang": ["Si–N 3.34"]}]}, "starts_in_the_search": 8830, "series": ["Si–NHSiH₃, with NH₂ or F on the centre, in which what changes is the number of F groups on the centre", "Si–NHSiH₃, with OH or F on the centre, in which what changes is the number of F groups on the centre", "SiF–NHSiH₃, with F or NHSiH₃ on the centre, in which what changes is the number of NHSiH₃ groups on the centre", "SiF₃ bound to N, in which what changes is the group that leaves", "SiF₃ bound to SiH₃ through a bridge, in which what changes is the bridge", "SiF₃–NHSiH₃ with each etchant"], "structures_ang": {"the separate cluster": ["F -2.493 -0.786 0.443", "Si -0.960 -1.150 0.191", "F -0.866 -1.523 -1.352", "F -0.737 -2.488 1.025", "N 0.131 0.044 0.590", "Si 0.981 1.204 -0.412", "H 0.312 0.137 1.595", "H 0.671 2.580 0.040", "H 0.517 0.998 -1.800", "H 2.444 0.985 -0.320"], "the reactants' complex": ["F 1.806 2.165 1.923", "Si 0.230 2.368 1.776", "F 0.054 3.283 0.481", "F -0.156 3.264 3.035", "N -0.685 0.987 1.677", "Si -1.246 -0.108 2.914", "O 0.332 0.071 -3.262", "P 0.114 0.858 -1.933", "O 0.002 2.332 -2.493", "O 1.433 0.859 -1.087", "O -1.065 0.404 -1.138", "O 1.779 -1.221 0.376", "O 0.148 -2.474 -2.987", "O -0.656 -2.211 -0.378", "H -1.010 -1.309 -0.558", "H -0.526 -1.402 2.850", "H -2.696 -0.361 2.738", "H -0.988 0.539 4.221", "H -0.884 0.694 0.703", "H -0.121 3.016 -1.810", "H 1.581 0.038 -0.484", "H 1.824 -0.982 1.315", "H 0.921 -1.697 0.265", "H 0.274 -0.955 -3.179", "H 1.016 -2.905 -3.036", "H -1.340 -2.688 0.115", "H -0.139 -2.565 -2.045"], "saddle 1": ["F -2.427 1.930 0.370", "Si -1.019 1.966 1.129", "F -1.482 2.778 2.464", "F -0.084 3.108 0.483", "N -0.349 0.595 1.830", "Si -0.202 0.179 3.521", "O 0.777 0.373 -3.057", "P 0.864 0.949 -1.618", "O 1.362 2.417 -1.905", "O 2.034 0.265 -0.838", "O -0.431 0.890 -0.862", "O 1.441 -2.003 0.216", "O -0.040 -2.031 -3.229", "O -1.125 -1.839 -0.739", "H -1.141 -0.858 -0.723", "H 0.518 -1.116 3.561", "H -1.529 0.032 4.168", "H 0.567 1.203 4.268", "H 0.026 -0.101 1.189", "H 1.206 3.037 -1.168", "H 1.814 -0.631 -0.384", "H 1.495 -2.021 1.185", "H 0.482 -2.101 -0.001", "H 0.448 -0.605 -3.156", "H -0.683 -2.156 -3.944", "H -1.972 -2.138 -0.376", "H -0.551 -2.121 -2.387"], "intermediate 1": ["F -2.155 2.310 0.109", "Si -0.726 1.949 0.807", "F -1.185 2.734 2.230", "F 0.428 3.092 0.539", "N -0.421 0.486 1.627", "Si -0.590 0.157 3.321", "O 0.780 0.417 -2.963", "P 1.034 1.091 -1.608", "O 1.596 2.504 -2.006", "O 2.161 0.399 -0.804", "O -0.250 1.188 -0.801", "O 1.732 -1.902 0.126", "O -0.726 -1.543 -3.077", "O -0.886 -2.407 -0.507", "H -1.491 -1.869 0.031", "H -0.191 -1.261 3.515", "H -1.984 0.321 3.804", "H 0.286 1.009 4.165", "H -0.090 -0.292 1.064", "H 1.630 3.139 -1.265", "H 1.969 -0.549 -0.402", "H 1.827 -1.916 1.092", "H 0.789 -2.144 -0.052", "H 0.116 -0.423 -3.008", "H -1.608 -1.285 -3.390", "H -1.192 -3.322 -0.396", "H -0.855 -1.882 -2.153"], "saddle 2": ["F 0.430 0.192 -1.896", "Si 0.941 -0.648 -0.524", "F 1.482 -1.508 0.829", "F 2.455 -0.078 -0.747", "N 0.323 -2.167 -1.230", "Si 0.916 -3.757 -0.686", "O -2.551 0.352 -0.163", "P -1.390 1.095 0.399", "O -1.671 1.538 1.871", "O -0.084 0.237 0.482", "O -1.087 2.370 -0.462", "O 0.212 3.022 2.817", "O -2.195 -2.087 -0.890", "O 1.177 3.511 0.246", "H -1.043 -2.140 -1.042", "H 0.332 -4.073 0.632", "H 2.393 -3.805 -0.640", "H 0.426 -4.731 -1.692", "H 0.691 3.251 1.988", "H -0.934 2.108 2.301", "H 1.951 3.005 -0.053", "H 0.850 2.528 3.356", "H 0.310 -2.107 -2.254", "H -2.625 -2.253 -1.747", "H -2.421 -1.128 -0.615", "H 1.338 4.425 -0.040", "H -0.227 2.848 -0.242"], "intermediate 2": ["F 0.748 -0.781 -2.970", "Si 1.015 -0.825 -1.372", "F 2.309 -1.605 -0.771", "F 1.887 0.604 -1.443", "N 0.111 -2.549 -1.358", "Si 0.217 -3.568 0.150", "O -2.216 -1.537 0.016", "P -1.553 -0.237 0.255", "O -1.367 0.069 1.772", "O -0.088 -0.164 -0.341", "O -2.333 0.932 -0.427", "O 0.362 1.803 2.490", "O -1.383 3.301 -0.259", "O 1.273 2.793 0.118", "H -0.884 -2.395 -1.571", "H 0.327 -2.662 1.305", "H 1.432 -4.389 -0.011", "H -0.993 -4.410 0.208", "H 0.787 2.178 1.678", "H -0.667 0.776 2.047", "H 1.560 2.063 -0.468", "H 1.079 1.379 2.987", "H 0.476 -3.093 -2.152", "H -1.698 3.748 0.541", "H -0.405 3.204 -0.137", "H 1.952 3.480 0.050", "H -1.949 1.883 -0.333"], "saddle 3": ["F 1.610 -2.824 -0.187", "Si 1.068 -1.292 -0.291", "F 1.068 -1.411 -1.955", "F 2.329 -0.272 -0.194", "N 0.835 -1.348 1.606", "Si 0.205 0.144 2.443", "O -2.250 1.185 -0.680", "P -1.579 -0.087 -1.250", "O -0.350 -0.392 -0.314", "O -0.975 0.380 -2.642", "O -2.496 -1.247 -1.334", "O -0.751 3.163 -0.235", "O -1.298 -3.077 0.434", "O 1.781 2.512 -0.961", "H 1.702 -1.679 2.050", "H 0.809 1.318 1.793", "H -1.263 0.117 2.348", "H 0.650 0.030 3.848", "H -1.633 2.012 -0.515", "H 0.156 -2.115 1.744", "H -0.289 -0.221 -2.991", "H -0.994 3.918 -0.794", "H 0.182 2.932 -0.491", "H 2.436 3.133 -0.606", "H -1.174 -3.945 0.023", "H 2.072 1.638 -0.649", "H -1.851 -2.572 -0.200"], "intermediate 3": ["F 2.040 -2.064 -0.998", "Si 0.859 -0.930 -0.676", "F -0.013 -1.376 -2.056", "F 1.679 0.291 -1.504", "N 1.823 -0.455 0.934", "Si 1.046 0.643 2.156", "O -1.408 2.447 -0.534", "P -1.659 0.909 -0.682", "O -0.405 0.167 -0.157", "O -1.716 0.651 -2.250", "O -2.906 0.515 0.023", "O 0.990 2.997 -1.398", "O -0.002 -2.222 0.329", "O -2.441 -1.993 0.987", "H 2.718 -0.044 0.639", "H 2.013 0.716 3.275", "H 0.879 1.972 1.547", "H -0.209 0.025 2.611", "H -0.491 2.742 -0.863", "H 2.094 -1.329 1.403", "H -1.235 -0.166 -2.511", "H 1.354 2.089 -1.452", "H 1.523 3.442 -0.720", "H -1.009 -2.143 0.571", "H 0.214 -3.148 0.133", "H -3.007 -2.635 0.531", "H -2.729 -1.102 0.660"], "saddle 4": ["F -2.487 -1.679 -1.061", "Si -1.587 -0.837 0.077", "F -2.431 -1.438 1.327", "F -0.299 -1.803 -0.280", "N 0.488 0.478 -2.268", "Si 1.029 -0.877 -3.180", "O -0.551 0.078 1.174", "P 0.877 0.619 1.345", "O 1.207 0.686 2.867", "O 1.876 -0.451 0.733", "O 1.078 1.978 0.746", "O -0.954 2.857 -0.393", "O -2.169 0.625 -0.515", "O 0.969 -1.536 4.168", "H -0.291 1.036 -2.610", "H 1.983 -1.650 -2.347", "H -0.149 -1.711 -3.523", "H 1.727 -0.559 -4.461", "H 0.122 -1.958 3.950", "H 1.165 1.074 -1.797", "H 1.426 -1.140 0.203", "H -2.792 0.544 -1.254", "H -0.061 2.561 0.096", "H -1.425 3.486 0.182", "H -1.519 1.992 -0.454", "H 1.124 -0.194 3.374", "H 1.644 -2.181 3.901"], "the products' complex": ["F 0.745 -2.225 0.234", "Si -0.743 -1.578 0.748", "F -2.253 -0.944 1.225", "F -1.473 -2.309 -0.511", "N 1.240 1.278 -2.358", "Si -0.284 0.939 -3.301", "O 0.041 1.651 2.375", "P -0.408 1.463 0.891", "O -0.128 -0.025 0.497", "O -1.978 1.665 0.809", "O 0.281 2.421 -0.001", "O -0.757 -0.132 4.062", "O -0.597 -2.268 2.253", "O 2.467 -1.098 -1.584", "H 1.008 1.779 -1.465", "H -1.133 0.142 -2.400", "H 0.132 0.192 -4.503", "H -0.870 2.253 -3.624", "H 1.915 1.859 -2.873", "H 1.739 0.387 -2.087", "H -2.469 0.846 1.042", "H -0.137 -0.221 4.804", "H -0.710 -0.987 3.576", "H 1.859 -1.538 -0.955", "H 0.213 -2.783 2.390", "H 2.582 -1.730 -2.310", "H -0.281 0.964 3.066"], "held point 1": ["F -0.598 -2.583 1.586", "Si -1.264 -1.543 0.604", "F -2.816 -1.546 0.925", "F -1.124 -2.055 -0.882", "N 2.040 -1.665 -0.255", "Si 2.834 -1.443 1.258", "O 0.736 1.847 0.041", "P -0.732 1.404 0.246", "O -1.602 1.382 -0.954", "O -0.650 -0.088 0.856", "O -1.203 2.283 1.436", "O -3.494 1.705 2.427", "O 1.854 0.947 -2.043", "O -0.472 0.326 -3.244", "H 2.030 -0.888 -0.918", "H 4.311 -1.235 1.187", "H 2.260 -0.252 1.929", "H 2.600 -2.653 2.085", "H 1.218 1.507 -0.818", "H -0.979 0.656 -2.465", "H -3.581 0.740 2.508", "H -4.219 1.971 1.838", "H -2.130 2.060 1.818", "H 2.355 1.605 -2.548", "H 2.183 -2.544 -0.752", "H 1.073 0.695 -2.609", "H -0.630 -0.631 -3.258"], "intermediate 4": ["F 2.028 -2.279 -0.910", "Si 0.881 -1.089 -0.620", "F 0.226 -1.247 -2.199", "F 1.945 0.123 -1.209", "N 1.686 -0.775 1.135", "Si 0.914 0.395 2.280", "O -1.189 2.522 -0.775", "P -1.449 0.998 -0.823", "O -0.283 0.230 -0.227", "O -1.625 0.570 -2.326", "O -2.748 0.747 -0.045", "O 1.290 2.826 -1.339", "O -0.250 -2.194 0.084", "O -2.691 -1.545 0.899", "H 2.663 -0.495 0.980", "H 1.013 1.747 1.706", "H -0.467 -0.040 2.543", "H 1.711 0.318 3.528", "H -0.213 2.750 -1.036", "H 1.752 -1.692 1.593", "H -1.011 -0.174 -2.563", "H 1.464 3.148 -2.237", "H 1.613 1.898 -1.326", "H -1.772 -1.854 0.632", "H -0.007 -3.126 -0.006", "H -2.690 -1.520 1.870", "H -2.789 -0.240 0.393"], "saddle 5": ["F 1.729 -2.206 -0.908", "Si 0.787 -0.879 -0.456", "F -0.239 -1.014 -1.796", "F 1.816 0.158 -1.368", "N 2.002 -0.537 1.045", "Si 1.382 -0.944 2.694", "O -1.302 2.660 0.928", "P -1.328 1.439 -0.063", "O -0.081 0.612 0.133", "O -1.413 2.068 -1.469", "O -2.642 0.682 0.233", "O 0.771 2.242 -2.702", "O -0.239 -1.822 0.557", "O -2.907 -1.601 -0.823", "H 2.286 0.449 1.011", "H 0.100 -0.261 2.926", "H 1.317 -2.410 2.829", "H 2.397 -0.415 3.638", "H -1.240 2.441 1.876", "H 2.869 -1.058 0.866", "H -0.509 2.193 -1.987", "H 1.256 3.057 -2.495", "H 1.278 1.514 -2.272", "H -1.961 -1.814 -0.952", "H -0.059 -2.769 0.491", "H -3.281 -1.543 -1.717", "H -2.788 -0.244 -0.220"]}, "run_times": ["search by a learned potential (OrbMol-v2) plus a model of solvation (27 atoms): 806 s on 32 vCPUs (AMD EPYC).", "convergence of saddles, with the descents to their ends, by B3LYP-D4 in C-PCM water, in PySCF, 7 runs (27 atoms): 409 to 962 s each on 16 vCPUs (AMD EPYC, Intel Xeon).", "relaxation of the lowest candidates by B3LYP-D4 in C-PCM water, in PySCF, 7 runs (27 atoms): 176 to 677 s each on 16 vCPUs (AMD EPYC, Intel Xeon).", "vibrations by B3LYP-D4 in C-PCM water, in PySCF, 14 runs (27 atoms): 462 to 982 s each on 32 vCPUs (AMD EPYC, Intel Xeon).", "def2-TZVPD single points in PySCF, in four functionals in SMD water, and in ωB97M-V also in C-PCM and a vacuum, 15 runs (27 atoms): 545 to 771 s each on 8 vCPUs (AMD EPYC, Intel Xeon).", "search by a learned potential (OrbMol-v2) plus a model of solvation, 4 runs (11 to 27 atoms): 78 to 1,026 s each on 16 vCPUs (AMD EPYC, Intel Xeon).", "relaxed scan of a bond by B3LYP-D4 in C-PCM water, in PySCF (27 atoms): 1,092 s on 16 vCPUs (Intel Xeon).", "search by a learned potential (OrbMol-v2) plus a model of solvation, 3 runs (7 to 10 atoms): 22 to 213 s each on 4 vCPUs (AMD EPYC).", "relaxation of the lowest candidates by B3LYP-D4 in C-PCM water, in PySCF, 6 runs (7 to 17 atoms): 19 to 437 s each on 4 vCPUs (AMD EPYC, Intel Xeon).", "vibrations by B3LYP-D4 in C-PCM water, in PySCF, 3 runs (7 to 10 atoms): 32 to 110 s each on 4 vCPUs (AMD EPYC).", "vibrations by B3LYP-D4 in C-PCM water, in PySCF, 3 runs (11 to 17 atoms): 85 to 213 s each on 16 vCPUs (AMD EPYC).", "def2-TZVPD single points in PySCF, in four functionals in SMD water, and in ωB97M-V also in C-PCM and a vacuum, 6 runs (7 to 17 atoms): 45 to 293 s each on 4 vCPUs (AMD EPYC, Intel Xeon)."]}